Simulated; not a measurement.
{"formula": "Ca2Pt3AlGe4", "space_group": "P-4m2", "property": "optical response and colour of a metal", "method": {"name": "r²SCAN", "program": "dft", "known_error": "In our tests on 21 metals, its reflectance near 633 nm missed the measured one by 4 percentage points in the median, but by 19 to 28 in copper, TiN and AuAl₂, and in an earlier test by 38 in VN."}, "notes": ["The spectrum is that of independent particles, without local fields or spin–orbit coupling. The free electrons' damping isn't calculated, but taken as 0.1 eV. The transitions between bands are smeared by 0.1 eV, and their lifetimes, which would smooth peaks and dips, are left out.", "A reflectance is a flat surface's at normal incidence, and the colour is that of its mirror reflection in daylight. They and ε are means over polarisations. The film is free-standing and has that mean ε, and the sunlight is AM1.5G. The sphere is far smaller than the wavelength, and a value for a range is a mean over photon energy. The dip is the lowest clear local minimum from 390 to 750 nm, and its place is only rough.", "The lowest plasmon is taken as the first energy at which ε₁ rises through zero with an ε₂ under 2, or under 5 if that zero is sharp. The strongest peak of energy loss can lie far higher. Over 8 eV ε₁ often grazes zero, so the plasmon can be many eV wide, and another zero could have counted. Its energy hasn't been tested against measurement."], "structure": {"cell": {"a": 4.175, "c": 10.776}, "sites": [["Ca", "2g", 0, 0.5, 0.2504], ["Pt", "1a", 0, 0, 0], ["Pt", "2g", 0, 0.5, 0.6282], ["Al", "1b", 0.5, 0.5, 0], ["Ge", "1c", 0.5, 0.5, 0.5], ["Ge", "1d", 0, 0, 0.5], ["Ge", "2g", 0, 0.5, 0.8572]], "relaxed_in": "r²SCAN", "starting_structure": "a calculated one from the Alexandria database"}, "values": {"unscreened_plasma_energy_of_free_electrons_eV": 5.05, "least_unscreened_plasma_energy_over_polarisations_eV": 4.01, "polarisation_of_plasmon_and_onset": "across c", "lowest_plasmon_eV": 15.41, "interband_onset_eV": null, "reflectance_percent": {"450 nm": 36, "550 nm": 43, "633 nm": 53, "650 nm": 55}, "permittivity_at_633_nm": {"ε1": -4.1, "ε2": 10}, "dip_in_reflectance": {"wavelength_nm": 460, "reflectance_percent": 36}, "interband_ε2": {"0.5 eV": 79, "0.75 eV": 40, "1 eV": 23, "1.25 eV": 15, "1.5 eV": 15, "2 eV": 9.8, "3 eV": 11, "5 eV": 7.0}, "plasmonic_quality_−ε1/ε2_at_633_nm": 0.39, "colour_CIELAB": {"L*": 72, "a*": 5, "b*": 9, "C*": 10}, "sunlight_absorbed_by_an_opaque_piece_percent": 41, "daylight_through_a_10_nm_film_percent": 42, "width_of_hyperbolic_range_eV": 0.0, "absorption_of_a_small_sphere_in_water_um2_per_um3": {"400 to 700 nm": 22, "700 to 1350 nm": 7.0}, "mean_interband_ε2_from_800_to_2500_nm": 30}, "ground_state": {"method": "r²SCAN", "program": "dft", "energy_above_hull_meV_per_atom": 84, "magnetic_order": "none"}, "notes_on_the_results": {"notes": ["The free electrons' plasma energy is 5.05 eV (5.5 across c and 4.0 along c). The plasmon is given for light polarised across c, where the crystal conducts best. That polarisation's ε₁ first rises through zero at 2.43 eV, but with an ε₂ of 9.2 that is too damped to count as a plasmon. The lowest zero that is sharp, or has little loss, is the plasmon at 15.41 eV.", "Up to 8 eV, the mean ε₂ of the transitions between bands has local peaks of 12 at 3.2 eV and 7.5 at 7.0 eV. For light polarised across c, the ε₂ of the transitions between bands is already over 1 at 0.3 eV, the lowest energy that is looked at, so no onset is given. A clear window, in which it stays under 1 just above the plasmon, is looked for only where the plasmon lies under 5 eV.", "Between 0.5 and 5 eV, a small sphere of it in water absorbs with its most prominent peak at 2.32 eV, where its cross-section for each volume is 25 μm² per μm³ and ε is −0.41 + 8.2i. By 5 eV that cross-section has risen further, to 57. The sphere's plasmon needs ε₁ near −3.5 and a small ε₂.", "From 4.78 eV to 6.95 eV, ε₁ is negative for one polarisation and positive for another, and that is the widest of several such stretches. But to count as hyperbolic it has to be larger in size than ε₂ in both, and no such range is 0.05 eV wide. Within that stretch it comes nearest at 5.64 eV, where ε is 1.6 + 6.7i across c and −1.9 + 6.8i along c."]}, "run_times": {"this_property": ["r²SCAN single point with independent-particle optics (10 atoms, 324 k-points, 162-point k-mesh for the optics, 149 bands, k·p interpolation between the k-points): 95 s on 4 vCPUs (AMD EPYC)."]}}